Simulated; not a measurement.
{"formula": "Sr2NiPdN", "space_group": "P4/mmm", "property": "orbital make-up of the electronic states", "method": {"name": "r²SCAN, with Löwdin's projections of the states", "program": "our DFT code", "known_error": "In our tests on 61 crystals, our DFT code and VASP agreed within 0.05 eV on a centre and 1 point on a share nine times in ten, but another choice of orbitals often changes a share by 10 to 60% of itself, and typically moves a centre by 0.1 eV, or by 0.3 for an early metal's d and 0.7 for a metal's p."}, "notes": ["Our DFT code projects the states on free atoms' orbitals, made orthogonal by Löwdin's method, and our own script averages over energy, so counts and shares are approximate.", "A shell's centre is the mean energy of the middle 80% of its filled states, over all its element's atoms, and its marks are the means around their 10% and 90% points. Its count includes its share of the bonds, so a formally empty shell has one too.", "What a shell has below the lowest energy that is counted, as in the 2s bands of N, O and F, is left out, so its count can be short.", "Energies are from the Fermi level, and states are counted down to −12 eV. A shell may have gaps between its marks, so its centre is a mean and needn't be a level. Weight in a distant band can pull a mark far out, and the centre too.", "Densities of states are of both spins, and are converged to about 5%, except beside narrow peaks and in dips. Those at the Fermi level are averaged over about 0.1 eV, so beside a steep edge they take in its tail.", "The rest of the states lies in shells that aren't named, such as most elements' outer s, or in no orbital, as between the atoms. Most metals' empty p shells aren't projected on, so their neighbours' counts and shares take in part of that weight.", "The empty d shell of Sr is projected on for the shares, and not for the counts.", "The d shell of Sr is wide enough to take in part of the neighbours' states, so its weight at the Fermi level can be too high."], "structure": {"cell": {"a": 5.349, "c": 3.537}, "sites": [["Sr", "2e", 0, 0.5, 0.5], ["Ni", "1a", 0, 0, 0], ["Pd", "1c", 0.5, 0.5, 0], ["N", "1b", 0, 0, 0.5]], "relaxed_in": "r²SCAN", "starting_structure": "a calculated one from the Alexandria database"}, "values": {"filled_shells": {"Ni 3d": {"electrons_per_atom": 8.7, "centre_eV": -2.22, "lower_mark_eV": -4.6, "upper_mark_eV": -1.1}, "Pd 4d": {"electrons_per_atom": 9.7, "centre_eV": -2.24, "lower_mark_eV": -2.7, "upper_mark_eV": -1.7}, "N 2p": {"electrons_per_atom": 4.5, "centre_eV": -3.96, "lower_mark_eV": -6.0, "upper_mark_eV": -1.2}}, "states_at_the_fermi_level_per_eV_per_atom": 0.37, "mean_states_per_eV_per_atom_in_ranges_from_the_fermi_level": {"−1.5 to 0 eV": 0.52, "−0.3 to 0 eV": 0.41, "0 to 0.3 eV": 0.42, "0 to 1.5 eV": 0.4}, "shares_at_the_fermi_level_percent": {"Ni 3d": 39, "Sr 4d": 27, "N 2p": 23, "Pd 4d": 4, "the rest": 8}, "states_at_the_fermi_level_per_eV_per_atom_of_its_element": {"Sr 4d": 0.25, "Ni 3d": 0.72, "Pd 4d": 0.068, "N 2p": 0.43}}, "ground_state": {"method": "r²SCAN", "program": "our DFT code", "energy_above_hull_meV_per_atom": 51, "magnetic_order": "none"}, "notes_on_the_results": {"notes": ["Within 1.5 eV of the Fermi level the density of states, per eV and atom and averaged over about 0.1 eV, is highest (1.16) at the lower end of that range. Within 1.5 eV of the Fermi level it is lowest (0.23) at +0.60 eV."]}, "run_times": {"this_property": ["Our DFT code, r²SCAN single point with density of states, 2 runs (5 atoms, 490 k-points, 2,736-point k-mesh for the density of states): 24 to 31 s each on 4 vCPUs (AMD EPYC).", "Of these, the runs added for the analysis of the shells (methods run: r²SCAN) used 96 vCPU-seconds.", "Of these, the runs added for the analysis of the Fermi level (methods run: r²SCAN) used 2.1 vCPU-minutes.", "A calculation may also rest on runs that weren't added for it."]}}